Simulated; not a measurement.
{"formula": "CoFeO(PO4)", "space_group": "Pnma", "property": "surface energy and band edges", "of": {"face": "(1 0 0)", "termination": "O, with Fe at 1.09 Å beneath it as cut"}, "method": {"name": "r²SCAN+U (U = 2.3 eV on Co and 2.5 eV on Fe) on a slab, with HSE06 for the band edges that are marked so", "program": "dft", "known_error": "Magnets with a gap are untested, and on ten faces of other crystals ionisation energies were on average 0.8 eV too low in r²SCAN and 0.4 eV off in HSE06, and up to 1.7 and 1.1 too low. No slab in those tests had a U."}, "notes": ["The slab was started in the crystal's magnetic order, and no other was tried at the face.", "The band edges are the crystal's own, and leave out the face's states in the gap.", "The moments are sizes, for each element's outermost atoms, however deep those lie. Each is within a sphere whose radius is about 0.4 of its atom's shortest bond, so a change in that bond at the face changes the value by that alone.", "The cut isn't flat, but goes round some atoms.", "The slab is bare and stoichiometric. A learned potential (PET-OMat) chose its cut and starting positions, from which r²SCAN+U relaxed it, with its middle held. A reconstruction may have been missed.", "The remaining notes are on the crystal's structure and ground state.", "In our tests on oxides, the gap in r²SCAN with a U missed measured ones by 0.5 eV on average, and was about as often too wide as too narrow.", "r²SCAN+U can choose the wrong magnetic order, or give one to a crystal that really has none."], "caution": "Some of these results are doubtful; see the notes after them.", "structure": {"cell": {"a": 7.251, "b": 6.474, "c": 7.474}, "sites": [["Co", "4a", 0, 0, 0], ["Fe", "4c", 0.1486, 0.25, 0.2879], ["P", "4c", 0.3751, 0.25, 0.8625], ["O", "4c", 0.0489, 0.25, 0.5248], ["O", "4c", 0.201, 0.25, 0.9821], ["O", "4c", 0.4002, 0.25, 0.3527], ["O", "8d", 0.1299, 0.5587, 0.2398]], "relaxed_in": "r²SCAN+U (U = 2.3 eV on Co and 2.5 eV on Fe)", "starting_structure": "a measured one from the Crystallography Open Database", "slab": {"atoms": 96, "thickness_A": 21.8, "surface_cell": {"a": 6.47, "b": 7.47, "gamma": 90.0}}}, "values": {"surface_energy_J_per_m2": 1.39, "ionisation_energy_eV": 8.19, "electron_affinity_eV": 5.87, "ionisation_energy_hse06_eV": 8.78, "electron_affinity_hse06_eV": 5.59, "gap_at_face_eV": 1.09, "filled_surface_states_above_valence_top_eV": 0.75, "empty_surface_states_below_conduction_bottom_eV": 0.49, "tensile_surface_stress_averaged_over_directions_N_per_m": 0.3, "outer_atoms_move_out_from_slab_middle_A": {"O": 0.23}, "moment_within_spheres_of_topmost_atoms_μB": {"Fe": 3.75, "Co": 2.53}, "their_moment_within_spheres_in_the_crystal_μB": {"Fe": 3.9, "Co": 2.6}}, "ground_state": {"method": "r²SCAN+U", "program": "dft", "energy_above_hull_meV_per_atom": 0, "magnetic_order": "antiferromagnetic"}, "notes_on_the_results": {"notes": ["In HSE06 the crystal and the slab may have their open shells in different states, so its band edges are less sure.", "The surface stress isn't converged with thickness: a thinner slab gives 0.0 N/m.", "The cut breaks 8.3 Co–O (2.18 Å) and 8.3 Fe–O (1.89 to 2.32 Å) bonds per nm², for the two new faces together.", "In the slab's middle, the orbitals that have a U started from the crystal's own filling. Near its faces they went on from a thinner slab's, which had started from that too. The free atoms were slightly shaken. Some or all of the outer Co ions ended in another filling than the crystal's. The outer ions' other fillings weren't searched, and one may lie lower."]}, "run_times": {"this_property": ["The learned potential PET-OMat, first guess at the structure, which DFT may not use (32 atoms): 9 s on 4 vCPUs (AMD EPYC).", "The learned potential PET-OMat, screening and relaxations of candidate slabs, 4 runs: from 1.7 min (at most 96 atoms, 1 face) to 12 min (at most 200 atoms, 5 faces) on 16 vCPUs (AMD EPYC), summing to 25 min.", "r²SCAN+U relaxation in a fixed cell, 9 runs (spin-polarised): from 61 s (32 atoms, 36 k-points, 6 steps) to 7.8 min (64 atoms, 9 k-points, cell with vacuum, 9 steps) on 16 vCPUs, summing to 38 min.", "r²SCAN+U single point, 12 runs (spin-polarised): from 8 s (32 atoms, 36 k-points) to 3.1 min (96 atoms, 12 k-points, cell with vacuum) on 16 vCPUs, summing to 13 min.", "r²SCAN+U single point with band energies, 4 runs (spin-polarised): from 8 s (32 atoms, 36 k-points, bands at 1 k-point) to 8.0 min (96 atoms, 9 k-points, bands at 20 k-points, cell with vacuum) on 16 vCPUs, summing to 15 min.", "HSE06 single point with band energies (32 atoms, 36 k-points, bands at 5 k-points, spin-polarised): 2.0 min on 16 vCPUs (AMD EPYC).", "HSE06 single point, 3 runs (64 atoms, 4 k-points, spin-polarised, cell with vacuum): 2.7 to 3.9 h each on 16 vCPUs (Intel Xeon), summing to 9.8 h.", "HSE06 single point, with its SCF unconverged (64 atoms, 4 k-points, spin-polarised, cell with vacuum): 9.4 min on 16 vCPUs (AMD EPYC).", "Together these used 184 vCPU-hours.", "These runs were for 3 cuts of its faces together."]}}